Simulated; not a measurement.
{"formula": "Ca2MgRhO6", "space_group": "C2/m", "property": "band gap", "method": {"name": "HSE06, without phonons or spin–orbit coupling", "program": "dft", "known_error": "In our one test on a magnet of a 4d or 5d metal HSE06's gap was about 2 eV wider than the measured one, and in 44 magnetic insulators of 3d metals it missed by 0.7 eV on average."}, "notes": ["Whether the gap is direct is judged in the zone of the magnetic cell, which is twice as large as the crystal's primitive cell and folds its bands.", "The remaining notes are on the crystal's structure and ground state.", "r²SCAN can choose the wrong magnetic order, or give one to a crystal that really has none."], "caution": "Some of these results are doubtful; see the notes after them.", "values": {"band_gap_eV": 1.3, "gap_type": "direct", "least_direct_gap_eV": 1.3}, "structure": {"cell": {"a": 9.363, "b": 5.431, "c": 5.482, "beta": 125.06}, "sites": [["Ca", "4i", 0.2491, 0, 0.7335], ["Mg", "2a", 0, 0, 0], ["Rh", "2d", 0, 0.5, 0.5], ["O", "4i", 0.2602, 0, 0.1663], ["O", "8j", 0.0521, 0.2543, 0.3112]], "relaxed_in": "r²SCAN", "starting_structure": "a calculated one from the Alexandria database"}, "ground_state": {"method": "r²SCAN", "program": "dft", "energy_above_hull_meV_per_atom": 44, "band_gap_eV": 0.31, "magnetic_order": "antiferromagnetic"}, "notes_on_the_results": {"notes": ["HSE06 can hold up moments and open a false gap in a compound of a 4d or 5d metal that is really a metal, as many ruthenates and molybdates are.", "The remaining notes are on the crystal's structure and ground state.", "In its magnetic order, a distortion shifts atoms by up to 0.02 Å, which is averaged out in the structure that is given.", "The ground state leaves out spin–orbit coupling, which is strong on Rh, and can change or remove the moments, and with them the order and any gap."]}, "run_times": {"this_property": ["HSE06 single point with band energies (20 atoms, 32 k-points, bands at 3 k-points, spin-polarised): 43 s on 16 vCPUs (AMD EPYC)."]}}